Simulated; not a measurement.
{"formula": "Hf6ZnBi2", "space_group": "P-62m", "property": "plasma frequency and Fermi velocity", "method": {"name": "r²SCAN", "program": "The DFT code and BoltzTraP2 26.3.1", "known_error": "In our tests on 28 metals, its plasma frequencies missed the measured ones by 13% in the median and were mostly too high, most of all in the magnets Fe and FeSn, at 1.7 and 2.6 times the measured."}, "notes": ["BoltzTraP2 interpolated the bands from 108 irreducible k-points. The sums over the Fermi surface are at 300 K, without spin–orbit coupling. The plasma frequency is Drude's, unscreened. All electrons are taken to have one mean free path λ, which isn't calculated. Correlations that make electrons heavier are left out."], "values": {"plasma_frequency_eV": 2.72, "rms_fermi_velocity_1e5_m_per_s": 3.93, "resistivity_times_mean_free_path_1e-16_ohm_m2": 26.3, "lowest_plasma_frequency_eV": 1.72, "highest_plasma_frequency_eV": 4.03, "resistivity_times_mean_free_path_along_best_axis_1e-16_ohm_m2": 11.8, "resistivity_times_mean_free_path_along_worst_axis_1e-16_ohm_m2": 68.4}, "structure": {"cell": {"a": 7.668, "c": 3.861}, "sites": [["Hf", "3f", 0.3924, 0, 0], ["Hf", "3g", 0.763, 0, 0.5], ["Zn", "1a", 0, 0, 0], ["Bi", "2d", "1/3", "2/3", 0.5]], "relaxed_in": "r²SCAN", "starting_structure": "a calculated one from the Open Quantum Materials Database"}, "ground_state": {"method": "r²SCAN", "program": "dft", "energy_above_hull_meV_per_atom": 0, "magnetic_order": "none"}, "notes_on_the_results": {"notes": ["The plasma frequency is 1.72 eV in the ab plane and 4.03 along c, with a root mean square of 2.72. On their own k-mesh, these sums have 0.40 states per eV and atom at the Fermi level.", "The resistivity times λ is 68.4 × 10⁻¹⁶ Ω m² in the ab plane and 11.8 along c, with a harmonic mean of 26.3."]}, "run_times": {"this_property": ["r²SCAN single point with band energies, 2 runs (9 atoms, 250 k-points): 27 s (bands at 49 k-points) and 37 s (bands at 108 k-points) on 4 vCPUs (AMD EPYC).", "r²SCAN single point with band energies (9 atoms, 250 k-points, bands at 320 k-points): 39 s on 16 vCPUs (AMD EPYC).", "BoltzTraP2, band interpolation and Boltzmann transport, 2 runs (9 atoms, 7 bands): 2 s (49 irreducible k-points) and 2 s (108 irreducible k-points) on 4 vCPUs (Intel Xeon).", "Together these used 15 vCPU-minutes."]}}